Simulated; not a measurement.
{"material": "Fm-3m VH₂(111) on P6₃/mmc Ta₂AlC(0001)", "family": "joints between two conductors", "design": {"substrate": "Ta2AlC", "film": "VH2", "fit": 1}, "method": "One abrupt interface between two stoichiometric slabs in vacuum, at 0 K, with the film strained to the substrate. Indices are on the axes of each space group's standard setting. Each crystal was relaxed beforehand in r²SCAN+rVV10 in VASP. The learned potential PET-MAD ranked its faces and endings, and with D3 chose the arrangement, and but for magnetic metals and some other magnets set the film's thinning and inner displacements and each slab's far face, which DFT holds as they are. r²SCAN+rVV10 in our DFT code (PAW, 480 eV, dipole correction) relaxed up to 6 Å on each side of the interface, and the same atoms of each slab alone, for up to three pairs of endings. The values are those of the pair with the highest work of separation less the cost of its two cuts, which is the potential's less what the bare slabs gain in DFT.", "check_against_measurements": {"summary": "The works were compared with published values for 30 pairs. The 6 pairs of solid elements, whose values rest on estimated surface energies, were 0.27 J/m² off (root mean square), but the 24 of a metal on a carbide, nitride or boride, mostly measured as liquid drops and then raised by 28% (the median by which the solid metals' calculated surface energies exceed their liquids' measured surface tensions), were 1.3 J/m² too high on average, and their differences hardly beat predicting none (1.15 against 1.26 J/m²). The work functions of 41 faces, nearly all of elements, were 0.31 eV off, and 0.11 eV too low on average. Works between other compounds, and the distance, are unchecked. About a fifth of the library was added after this comparison: most of its magnets, ordered alloys and semimetals, every crystal of over 24 atoms, and those with Pr, Nd or a noble gas.", "properties": {"work of separation": {"bar": "missed, with an error in a change of 1.18 J/m², against a bar of 0.45 and 1.44 for predicting no change", "least_change_taken_as_resolved": "1.45 J/m²"}, "contact potential": {"bar": "missed, with an error in a change of 0.41 eV, against a bar of 0.30 and 0.82 for predicting no change", "least_change_taken_as_resolved": "0.45 eV"}}}, "warnings": ["VH₂ is taken to have no magnetic order, and so has no spin here, whether or not r²SCAN would give it a moment.", "Nothing tests how far the two crystals would react in time, or whether this interface could be grown. Other faces, endings or oxygen contents can give very different values."], "substrate": {"formula": "Ta2AlC", "space_group": "P6_3/mmc", "lattice_lengths_A": [3.068, 3.068, 13.912], "face": "(0001)", "cells_in_the_ending": 1, "outer_planes_before_relaxing": "Ta, C at 1.3 Å, Ta at 2.5 Å", "on_the_relaxed_bare_face": "each element's outermost atom lies at a depth of 0.0 Å for Ta, 1.2 Å for C and 4.7 Å for Al", "bare_work_function_eV": 5.15}, "film": {"formula": "VH2", "space_group": "Fm-3m", "lattice_lengths_A": [4.182, 4.182, 4.182], "face": "(111)", "cells_in_the_ending": 1, "outer_planes_before_relaxing": "H, V at 0.6 Å, H at 1.2 Å, H at 2.4 Å", "on_the_relaxed_bare_face": "each element's outermost atom lies at a depth of 0.0 Å for H and 0.8 Å for V", "note": "The lattice lengths are the unstrained crystal's, and the bare levels the strained film's.", "bare_work_function_eV": 4.4}, "fit": "1 cell of VH₂(111) on 1 of Ta₂AlC(0001), with [01-1] along [11-20], in 8.2 Å² and 20 atoms; the film is strained by +3.8% and +3.8% in the plane and −2.4% along its normal", "values": {"work_of_separation_J_per_m2": 5.08, "shortest_distance_across_A": 1.89, "contact_potential_eV": -0.75}, "standard_errors": {}, "definitions": {"work_of_separation_J_per_m2": "The energy to part the interface into two relaxed slabs, with the film still strained.", "shortest_distance_across_A": "The shortest distance between an atom of the substrate and one of the film.", "contact_potential_eV": "The film's work function less the substrate's, on the bare faces that join."}, "search": ["the learned potential PET-MAD, with D3's dispersion, relaxed 32 placings of 2 pairs of endings, and has a work of separation of 5.38 J/m² for this one", "Ta₂AlC ends, before relaxing and in one cell of its face, in Ta, C at 1.3 Å, Ta at 2.5 Å", "VH₂ ends, before relaxing and in one cell of its face, in H, V at 0.6 Å, H at 1.2 Å, H at 2.4 Å"], "other_endings": [], "bonding": "shortest distance across 1.89 Å (H–Ta, the film's atom first); contacts within 1.17 times their covalent radii and 0.7 Å of both atoms' shortest: H–Ta 12.3 per nm² at 1.89 Å", "structure": {"cell_A": [[3.068, 0.0, 0.0], [-1.534, 2.657, 0.0], [0.0, 0.0, 35.84]], "symbols": "Al Ta C Ta Al Ta C Ta H V H H V H H V H H V H", "substrate_atoms": 8, "positions_from_the_learned_potential_A": [[0.0, 1.77, 7.08], [1.53, 0.89, 9.3], [-1.53, 2.66, 10.56], [-0.0, 1.77, 11.82], [1.53, 0.89, 14.04], [0.0, 1.77, 16.25], [1.54, 2.65, 17.5], [1.54, 0.88, 18.76], [-1.51, 2.65, 28.76], [0.02, 1.77, 28.05], [1.55, 0.88, 27.62], [0.0, 1.77, 26.31], [1.54, 0.89, 25.78], [-1.53, 2.66, 25.24], [1.53, 0.88, 23.98], [1.53, 2.65, 23.45], [-0.0, 1.76, 22.93], [1.53, 2.65, 21.66], [-0.0, 1.77, 21.13], [1.53, 0.88, 20.66]], "relaxed_positions_A": [[0.0, 1.77, 7.08], [1.53, 0.89, 9.3], [-1.53, 2.66, 10.56], [0.0, 1.77, 11.82], [1.53, 0.89, 14.04], [-0.0, 1.77, 16.27], [1.53, 2.66, 17.53], [1.53, 0.88, 18.77], [-1.54, 2.66, 28.81], [-0.0, 1.78, 28.1], [1.53, 0.89, 27.67], [-0.02, 1.78, 26.37], [1.51, 0.9, 25.83], [-1.56, 2.67, 25.29], [1.53, 0.88, 24.03], [1.53, 2.66, 23.47], [-0.01, 1.77, 22.96], [1.53, 2.66, 21.7], [-0.01, 1.77, 21.16], [1.53, 0.89, 20.67]], "largest_force_eV_per_A": 0.029}, "run_times": ["structure search with the learned potential PET-MAD and D3 (20 atoms): 91 s on 16 vCPUs (AMD EPYC).", "r²SCAN+rVV10 relaxation of a slab in our DFT code, 3 runs (8 to 20 atoms): 25 to 62 s each on 16 vCPUs (Intel Xeon).", "r²SCAN+rVV10 single point of a slab in our DFT code, 3 runs (8 to 20 atoms): 11 to 25 s each on 16 vCPUs (Intel Xeon)."]}